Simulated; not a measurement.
{"formula": "Ta6Mo5Mn", "space_group": "Immm", "property": "surface energy and work function", "of": {"face": "(1 0 1)", "termination": "half a plane of MoMn, with 2 Ta at 0.72 Å beneath it as cut"}, "method": {"name": "r²SCAN on a slab", "program": "dft", "known_error": "In our r²SCAN tests on four faces of Fe and Ni, work functions were 0.25 to 1.0 eV too low, and Fe's mean surface energy matched measurement; other magnets' are untested."}, "notes": ["The slab was started in the crystal's magnetic order, and no other was tried at the face.", "The surface stress is rough: in our test on one face of a metal, it went from 0.8 to 1.9 N/m with the mesh and the thickness.", "The moments are sizes, for each element's outermost atoms, however deep those lie. Each is within a sphere whose radius is about 0.4 of its atom's shortest bond, so a change in that bond at the face changes the value by that alone.", "The cut leaves half of one plane on each side, and a face that ends in a whole plane can have very different values.", "The cut breaks 26.1 Ta–Mo (2.76 to 2.79 Å), 13.0 Ta–Ta (3.19 to 3.21 Å), 8.7 Mo–Mo (3.21 to 3.24 Å), 8.7 Ta–Mn (2.79 to 2.80 Å) and 4.3 Mo–Mn (3.16 to 3.17 Å) bonds per nm², for the two new faces together.", "The slab is bare and stoichiometric. A learned potential (PET-OMat) chose its cut and starting positions, from which r²SCAN relaxed it. A reconstruction may have been missed, and no other thickness was tried.", "The values leave out spin–orbit coupling.", "The remaining notes are on the crystal's structure and ground state.", "r²SCAN can give a metal moments that are too large, or that the real one lacks, and can choose the wrong order."], "values": {"surface_energy_J_per_m2": 3.04, "work_function_eV": 4.06, "tensile_surface_stress_averaged_over_directions_N_per_m": 2.7, "outer_atoms_move_out_from_slab_middle_A": {"Mn": -0.02, "Mo": -0.19}, "moment_within_spheres_of_topmost_atoms_μB": {"Mn": 4.1}, "their_moment_within_spheres_in_the_crystal_μB": {"Mn": 2.95}}, "structure": {"cell": {"a": 4.527, "b": 6.416, "c": 13.613}, "sites": [["Ta", "4g", 0, 0.2459, 0], ["Ta", "8l", 0, 0.252, 0.3323], ["Mo", "2b", 0, 0.5, 0.5], ["Mo", "4i", 0, 0, 0.1673], ["Mo", "4j", 0.5, 0, 0.3375], ["Mn", "2c", 0.5, 0.5, 0]], "relaxed_in": "r²SCAN", "starting_structure": "a calculated one from the Alexandria database", "slab": {"atoms": 96, "thickness_A": 17.2, "surface_cell": {"a": 6.42, "b": 14.36, "gamma": 90.0}}}, "ground_state": {"method": "r²SCAN", "program": "dft", "energy_above_hull_meV_per_atom": 25, "magnetic_order": "antiferromagnetic"}, "notes_on_the_results": {"notes": ["Another cut of this face gives 3.05 J/m², as the mean of its two sides."]}, "run_times": {"this_property": ["The learned potential PET-OMat, first guess at the structure, which DFT may not use (24 atoms): 9 s on 4 vCPUs (AMD EPYC).", "The learned potential PET-OMat, screening and relaxations of candidate slabs, 3 runs (at most 96 atoms): from 71 s (1 face) to 3.7 min (11 faces) on 16 vCPUs (AMD EPYC), summing to 6.3 min.", "r²SCAN relaxation in a fixed cell, 5 runs (spin-polarised, cell with vacuum): from 4.4 min (48 atoms, 20 k-points, 8 steps) to 11 min (48 atoms, 20 k-points, 9 steps) on 16 vCPUs, summing to 38 min.", "r²SCAN single point, 9 runs (spin-polarised): from 76 s (24 atoms, 648 k-points) to 11 min (96 atoms, 36 k-points, cell with vacuum) on 16 vCPUs, summing to 33 min.", "Together these used 21 vCPU-hours.", "These runs were for 5 cuts of its faces together."]}}